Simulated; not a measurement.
{"formula": "ZnTe", "crystal": "ZnTe", "space_group": "F-43m", "property": "how much a point defect lowers the lattice thermal conductivity", "of": {"defect": "Al on Zn's site", "site": "4a (0, 0, 0)", "charge": 1, "unpaired_electrons": 0, "guest's_distance_from_that_site_in_r²SCAN_Å": 0.0, "masses_amu": {"Al": 27.0, "Zn": 65.4}, "1e20_per_cm3_as_percent_of_the_atoms": 0.29}, "series": ["Defects on Zn's site in ZnTe, at a charge of +1, as scatterers of heat", "Al on Zn's site in ZnTe, at each charge, as a scatterer of heat", "Al on Zn's site in different crystals, at a charge of +1, as a scatterer of heat"], "method": {"programs": "VASP 6.6.1 for the forces, phono3py 4.13 for three-phonon scattering and the Boltzmann equation, FourPhonon 1.3 for four-phonon scattering, and our own scripts for the sum over the three lowest branches, isotope scattering (by Tamura's formula), relaxations, force constants and T-matrix", "steps": ["The defect's spin and starting structure were taken from a separate search of ours in VASP, among several structures. By that search's energies in r²SCAN+rVV10, set against HSE06's band edges, this is its stable charge for Fermi levels from 0 to 2.22 eV above the valence-band top, in a gap of 2.32 eV.", "It was relaxed in r²SCAN in supercells of 64 and 216 sites, and from r²SCAN's structure in HSE06 and in PBEsol in 64, each at that method's own lattice constants, in a uniform background charge. Since one k-point can distort a defect in the small supercell, r²SCAN relaxed it there with 4 symmetric ones, and the force that one alone then leaves was taken out of the other two methods' relaxations. Its distances and stretching constants are given for the large supercell in r²SCAN, and for the small one in the other two.", "In each of those, force constants were calculated for the guest and its first neighbours, and for any far-moved or spin-bearing atoms and their neighbours, by moves of ±0.02 Å, with symmetry used for equivalent atoms. In r²SCAN's small supercell that was done for the nearest 17 atoms, out to about the second neighbours, and every method takes the outer ones' part from there. HSE06 and PBEsol take the change from the small supercell to the large one from r²SCAN. Further out, to about 12 Å, the change in the force constants comes from the defect's strain and the pure crystal's third-order constants.", "Each phonon's rate of scattering is the T-matrix's, which holds to all orders for one defect in an endless crystal (after Mingo and others, 2010). It's averaged over the defect's orientations, multiplied by the concentration, and added to the phonon's other rates. A rate that is given for a frequency is a weighted mean over the phonons within about 12% of it, each scaled to it as the fourth power (or within about 20% and as the square, for the pure crystal's). So near a sharp resonance it can be far from the rate at that very frequency. Mass and bonds interfere, so their separate parts don't add up to the whole. A resonance here is a frequency at which one scattering channel's phase shift rises through an odd multiple of π/2, where that channel scatters as strongly as it can. It may be sharp or very broad, and is counted only if the shift goes on by at least 0.1π before it falls back. The shifts are found with the crystal's spectrum smoothed over about 0.2% of its highest frequency, so a resonance that needs a sharper feature of that spectrum, such as a flat band's edge, isn't counted. In 200 tests on coarser grids of frequencies and wavevectors, 96% gave the same result within 3%. In the others the lowest resonance moved by up to 60%, or was found on only one grid.", "The pure crystal was relaxed in each method, at 0 K and with no thermal expansion. HSE06's was relaxed in r²SCAN with the hybrid's change in the forces and stress added, as found in a supercell of 64 atoms.", "Its harmonic force constants come from moving each atom by ±0.02 Å, in r²SCAN in a supercell of 216 atoms. HSE06's and PBEsol's are those, plus the method's own difference from r²SCAN in 64 atoms. Each supercell has one k-point, away from Γ, and a cutoff of 420 eV. The dipoles' long-range part has VASP's Born charges in PBEsol, and the electronic permittivity in r²SCAN from our DFT code. It's multiplied by 1.06 in HSE06 and 0.84 in PBEsol, as fitted to their distant force constants.", "Its third- and fourth-order constants were fitted to the forces in small, randomly shaken supercells, in r²SCAN and in PBEsol. HSE06 has no fit of its own. It takes r²SCAN's, with the third order multiplied by 0.99, the ratio of the two methods' cubic forces in one shaken supercell.", "The conductivity is the lattice's alone, with three-phonon, four-phonon and natural isotope scattering, and is a mean over directions unless one is named. Relaxation times were summed over a mesh of 29,791 wavevectors, except in the three lowest branches, which our own script summed over 6,000 distinct ones that crowd towards Γ. There the three- and four-phonon rates are interpolated, with the three-phonon ones near Γ calculated on meshes two and four times as fine. For longer waves than were calculated, both are taken to fall as the square of the frequency. What the full solution of the Boltzmann equation adds to the relaxation times' result was taken from a mesh of 9,261 wavevectors, and the tunnelling between branches was added."], "known_error": "This method missed our pass mark against measurements at 300 K. For 11 impurities that give few free carriers, r²SCAN's added thermal resistivity is typically off by a factor of 1.6, either way, where the mark was 1.5. The worst three are off by 2.5 to 3, and the conductivity itself typically by 22%. Of 21 pairs of their samples that differ clearly, 15 are in the right order. A twelfth impurity gave no result. It's much worse for dopants that give free carriers. For five in Si, 3C-SiC and GaN, the measured added resistivity is typically four times r²SCAN's, and can be far more, probably because the carriers' own scattering is left out. So these values aren't those of a crystal with that many free carriers. The change in the force constants is cut off beyond the nearest atoms, in every method alike. Against r²SCAN's own forces for a frozen sound wave, on ten dopants, that put the bonds' part of the scattering off by about 10% in the middle of the acoustic band, and by a typical factor of 1.5 (2.7 at worst) at the lowest frequencies tested, either way. Against published calculations of 12 defects, r²SCAN's added resistivity is within 40% for nine. For three shallow dopants it's about two to four times smaller than theirs, which we haven't explained."}, "results": {"r²SCAN": {"mean_conductivity_at_300_K_without_free_carriers_W_per_m_K": {"pure": 18.3, "1e17 per cm³": 18.2, "1e18 per cm³": 18.2, "1e19 per cm³": 18.0, "1e20 per cm³": 16.5, "1e21 per cm³": 10.8}, "defects_per_cm3_that_lower_it_by": {"a tenth": 1e+20, "half": "over 1e21"}, "with_1e20_defects_per_cm3": {"fall_at_300_K_percent": 9.7, "added_thermal_resistivity_at_300_K_m_K_per_kW": 5.9, "conductivity_at_300_K_with_part_of_the_scattering_W_per_m_K": {"the change of mass alone": 17.4, "the change of the bonds alone": 17.3}, "other_conductivities_W_per_m_K": {"at 200 K": {"pure": 29.7, "with_defects": 25.4}, "at 400 K": {"pure": 12.8, "with_defects": 11.9}, "at 600 K": {"pure": 7.64, "with_defects": 7.32}, "with boundaries that limit free paths to 20 nm, at 300 K": {"pure": 3.06, "with_defects": 2.81}, "with boundaries that limit free paths to 100 nm, at 300 K": {"pure": 6.65, "with_defects": 5.95}, "with boundaries that limit free paths to 1000 nm, at 300 K": {"pure": 13.0, "with_defects": 11.6}}, "below_which_half_of_the_heat_is_carried_by_relaxation_times_at_300_K": {"frequency_THz": {"pure": 1.0}, "free_path_nm": {"pure": 380}}, "mean_scattering_rates_of_phonons_at_300_K_per_ns": {"0.5 THz": {"by_the_defects": 0.022, "by_their_mass_alone": 0.0081, "by_their_bonds_alone": 0.014, "in_the_pure_crystal": 3.7}, "1 THz": {"by_the_defects": 0.52, "by_their_mass_alone": 0.2, "by_their_bonds_alone": 0.31, "in_the_pure_crystal": 6.8}, "1.5 THz": {"by_the_defects": 7.0, "by_their_mass_alone": 2.5, "by_their_bonds_alone": 4.5, "in_the_pure_crystal": 49}, "2 THz": {"by_the_defects": 29, "by_their_mass_alone": 10, "by_their_bonds_alone": 12, "in_the_pure_crystal": 67}}}, "lowest_resonance": {"frequency_THz": 2.4}, "the_guest's_neighbours": [{"to": "4 Te", "distance_Å": 2.64, "stretching_constant_eV_per_Å2": 4.8}], "Zn's_neighbours_in_the_pure_crystal": [{"to": "4 Te", "distance_Å": 2.65, "stretching_constant_eV_per_Å2": 3.4}], "principal_stiffnesses_against_moving_that_atom_alone_eV_per_Å2": {"Al": [8.2, 8.2, 8.2], "Zn in the pure crystal": [5.2, 5.2, 5.2]}}, "HSE06": {"mean_conductivity_at_300_K_without_free_carriers_W_per_m_K": {"pure": 17.5, "1e17 per cm³": 17.5, "1e18 per cm³": 17.5, "1e19 per cm³": 17.3, "1e20 per cm³": 15.8, "1e21 per cm³": 10.2}, "defects_per_cm3_that_lower_it_by": {"a tenth": 1e+20, "half": "over 1e21"}, "with_1e20_defects_per_cm3": {"fall_at_300_K_percent": 9.8, "added_thermal_resistivity_at_300_K_m_K_per_kW": 6.2, "conductivity_at_300_K_with_part_of_the_scattering_W_per_m_K": {"the change of mass alone": 16.7, "the change of the bonds alone": 16.4}, "other_conductivities_W_per_m_K": {"at 200 K": {"pure": 28.4, "with_defects": 24.3}, "at 400 K": {"pure": 12.2, "with_defects": 11.3}, "at 600 K": {"pure": 7.27, "with_defects": 6.96}, "with boundaries that limit free paths to 20 nm, at 300 K": {"pure": 2.95, "with_defects": 2.71}, "with boundaries that limit free paths to 100 nm, at 300 K": {"pure": 6.41, "with_defects": 5.72}, "with boundaries that limit free paths to 1000 nm, at 300 K": {"pure": 12.5, "with_defects": 11.2}}, "below_which_half_of_the_heat_is_carried_by_relaxation_times_at_300_K": {"frequency_THz": {"pure": 1.0}, "free_path_nm": {"pure": 390}}, "mean_scattering_rates_of_phonons_at_300_K_per_ns": {"0.5 THz": {"by_the_defects": 0.023, "by_their_mass_alone": 0.0085, "by_their_bonds_alone": 0.014, "in_the_pure_crystal": 3.7}, "1 THz": {"by_the_defects": 0.56, "by_their_mass_alone": 0.2, "by_their_bonds_alone": 0.35, "in_the_pure_crystal": 6.9}, "1.5 THz": {"by_the_defects": 7.9, "by_their_mass_alone": 2.5, "by_their_bonds_alone": 5.5, "in_the_pure_crystal": 51}, "2 THz": {"by_the_defects": 31, "by_their_mass_alone": 11, "by_their_bonds_alone": 14, "in_the_pure_crystal": 69}}}, "lowest_resonance": {"frequency_THz": 2.4}, "the_guest's_neighbours": [{"to": "4 Te", "distance_Å": 2.64, "stretching_constant_eV_per_Å2": 4.9}], "Zn's_neighbours_in_the_pure_crystal": [{"to": "4 Te", "distance_Å": 2.66, "stretching_constant_eV_per_Å2": 3.4}], "principal_stiffnesses_against_moving_that_atom_alone_eV_per_Å2": {"Al": [8.4, 8.4, 8.4], "Zn in the pure crystal": [5.2, 5.2, 5.2]}}, "PBEsol": {"mean_conductivity_at_300_K_without_free_carriers_W_per_m_K": {"pure": 21.6, "1e17 per cm³": 21.6, "1e18 per cm³": 21.6, "1e19 per cm³": 21.4, "1e20 per cm³": 19.6, "1e21 per cm³": 12.2}, "defects_per_cm3_that_lower_it_by": {"a tenth": 1.1e+20, "half": "over 1e21"}, "with_1e20_defects_per_cm3": {"fall_at_300_K_percent": 9.3, "added_thermal_resistivity_at_300_K_m_K_per_kW": 4.7, "conductivity_at_300_K_with_part_of_the_scattering_W_per_m_K": {"the change of mass alone": 20.6, "the change of the bonds alone": 20.6}, "other_conductivities_W_per_m_K": {"at 200 K": {"pure": 36.4, "with_defects": 31.1}, "at 400 K": {"pure": 14.7, "with_defects": 13.8}, "at 600 K": {"pure": 8.43, "with_defects": 8.13}, "with boundaries that limit free paths to 20 nm, at 300 K": {"pure": 2.9, "with_defects": 2.72}, "with boundaries that limit free paths to 100 nm, at 300 K": {"pure": 6.35, "with_defects": 5.84}, "with boundaries that limit free paths to 1000 nm, at 300 K": {"pure": 13.5, "with_defects": 12.4}}, "below_which_half_of_the_heat_is_carried_by_relaxation_times_at_300_K": {"frequency_THz": {"pure": 0.91}, "free_path_nm": {"pure": 560}}, "mean_scattering_rates_of_phonons_at_300_K_per_ns": {"0.5 THz": {"by_the_defects": 0.023, "by_their_mass_alone": 0.009, "by_their_bonds_alone": 0.014, "in_the_pure_crystal": 3.5}, "1 THz": {"by_the_defects": 0.62, "by_their_mass_alone": 0.23, "by_their_bonds_alone": 0.38, "in_the_pure_crystal": 6.1}, "1.5 THz": {"by_the_defects": 11, "by_their_mass_alone": 3.3, "by_their_bonds_alone": 7.4, "in_the_pure_crystal": 62}, "2 THz": {"by_the_defects": 23, "by_their_mass_alone": 8.9, "by_their_bonds_alone": 8.0, "in_the_pure_crystal": 83}}}, "lowest_resonance": {"frequency_THz": 2.3}, "the_guest's_neighbours": [{"to": "4 Te", "distance_Å": 2.64, "stretching_constant_eV_per_Å2": 4.9}], "Zn's_neighbours_in_the_pure_crystal": [{"to": "4 Te", "distance_Å": 2.63, "stretching_constant_eV_per_Å2": 3.7}], "principal_stiffnesses_against_moving_that_atom_alone_eV_per_Å2": {"Al": [8.1, 8.1, 8.1], "Zn in the pure crystal": [5.5, 5.5, 5.5]}}}, "agreement": "At 300 K, 1e20 of these defects per cm³ lower the mean conductivity by 9.7% in r²SCAN, 9.8% in HSE06 and 9.3% in PBEsol. So the methods roughly agree on the added resistivity, whose largest value is 1.32 times the smallest. Beside that of the Zn that it replaces, the guest's mean stiffness is 58% higher in r²SCAN, 61% higher in HSE06 and 47% higher in PBEsol. In every method the changes of mass and of the bonds scatter about equally. The lowest resonance is at 2.4 THz in r²SCAN, 2.4 THz in HSE06 and 2.3 THz in PBEsol.", "structure": {"host": {"cell_in_Å": {"r²SCAN": {"a": 6.114}, "HSE06": {"a": 6.138}, "PBEsol": {"a": 6.071}}, "sites_in_r²SCAN": [["Zn", "4a", 0.0, 0.0, 0.0], ["Te", "4c", 0.25, 0.25, 0.25]], "starting_structure": "a measured one from the Crystallography Open Database"}, "the_guest's_place_in_r²SCAN_as_fractions_of_the_cell": [0.0, 0.0, 0.0], "nearby_atoms_in_r²SCAN_in_Å_from_the_guest_with_x_along_a_and_y_in_the_plane_of_a_and_b": [["Al", 0.0, 0.0, 0.0], ["Te", 1.53, 1.53, 1.53], ["Te", -1.53, -1.53, 1.53], ["Te", -1.53, 1.53, -1.53], ["Te", 1.53, -1.53, -1.53], ["Zn", 0.04, 3.08, -3.08], ["Zn", 3.08, 3.08, -0.04], ["Zn", -3.08, -3.08, -0.04], ["Zn", -3.08, -0.04, -3.08], ["Zn", 3.08, -0.04, 3.08], ["Zn", 0.04, -3.08, 3.08], ["Zn", 3.08, -3.08, 0.04], ["Zn", -0.04, -3.08, -3.08], ["Zn", 3.08, 0.04, -3.08], ["Zn", -3.08, 3.08, 0.04], ["Zn", -3.08, 0.04, 3.08], ["Zn", -0.04, 3.08, 3.08]]}, "notes": {"on all the methods": ["These values are for this defect alone, spread at random, with no clusters or precipitates. The higher concentrations may be far more than the crystal can dissolve.", "A charged defect comes with free carriers or with other defects that balance its charge, and their own scattering is left out, as is any heat that carriers conduct. For a shallow dopant, the free carriers can scatter more than the dopant does.", "The charge's pull on the ions is included only within the supercell. In 16 tests in r²SCAN, carrying it on to 11 Å by Coulomb's law typically raised the added resistivity by about 10% (from −4 to +21%), so it's probably a little low here, unless other charges screen that pull. The rates at the lowest frequencies typically rose by half, and at most nearly threefold, while some others fell. In 56 more tests it moved the lowest resonance by over 10% in about a tenth, and at most by a factor of two.", "Spin–orbit coupling is left out.", "In r²SCAN, the added resistivity at 1e20 per cm³ changes by 0.72% without the finest mesh of wavevectors, by relaxation times, and by 6% if the second neighbours' own force constants come from the strain alone.", "The pure crystal's own force constants and scattering rates were calculated once beforehand, in 942 core-hours, which the runs below leave out.", "VASP prints its BRMIX warning once in a charged cell's first, rough run, since that starts from neutral atoms' density. That one is harmless."]}, "run_times": ["r²SCAN relaxation in VASP, 3 runs (64 to 216 atoms): 1,622 to 6,667 s each on 32 vCPUs (AMD EPYC, Intel Xeon).", "r²SCAN relaxation in VASP (64 atoms): 359 s on 16 vCPUs (Intel Xeon).", "r²SCAN force constants in VASP, 2 runs (64 atoms): 1,095 to 2,349 s each on 16 vCPUs (AMD EPYC).", "the change in the force constants, and the supercell's stability, 8 runs: 1 to 2 s each on 4 vCPUs (AMD EPYC).", "r²SCAN force constants in VASP, 2 runs (216 atoms): 9,493 to 16,066 s each on 32 vCPUs (AMD EPYC).", "the T-matrix, and the Boltzmann equation in phono3py, 3 runs: 254 to 400 s each on 16 vCPUs (AMD EPYC, Intel Xeon).", "the scattering's phase shifts, for any resonances, 3 runs: 61 to 83 s each on 16 vCPUs (AMD EPYC, Intel Xeon).", "HSE06 relaxation in VASP (64 atoms): 1,017 s on 32 vCPUs (AMD EPYC).", "HSE06 force constants in VASP, 2 runs (64 atoms): 1,742 to 1,833 s each on 32 vCPUs (AMD EPYC).", "PBEsol relaxation in VASP (64 atoms): 332 s on 16 vCPUs (AMD EPYC).", "PBEsol force constants in VASP (64 atoms): 733 s on 16 vCPUs (AMD EPYC)."]}